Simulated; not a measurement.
{"formula": "CuZn3InS5", "space_group": "P1", "property": "orbital make-up of the electronic states", "method": {"name": "r²SCAN, with Löwdin's projections of the states", "program": "our DFT code", "known_error": "In our tests on 61 crystals, our DFT code and VASP agreed within 0.05 eV on a centre and 1 point on a share nine times in ten, but another choice of orbitals often changes a share by 10 to 60% of itself, and typically moves a centre by 0.1 eV, or by 0.3 for an early metal's d and 0.7 for a metal's p."}, "notes": ["Our DFT code projects the states on free atoms' orbitals, made orthogonal by Löwdin's method, and our own script averages over energy, so counts and shares are approximate.", "A shell's centre is the mean energy of the middle 80% of its filled states, over all its element's atoms, and its marks are the means around their 10% and 90% points. Its count includes its share of the bonds, so a formally empty shell has one too.", "In our tests against measurement (in arXiv:1505.05245 and arXiv:2007.11150), r²SCAN put the d states of Zn and Cd 1.6 to 3.2 eV too high.", "Energies are from the valence-band top, and states are counted down to −12 eV, or −17 for Zn 3d, In 5s, In 5p and S 3p. A shell may have gaps between its marks, so its centre is a mean and needn't be a level. Weight in a distant band can pull a mark far out, and the centre too.", "The shares of the highest filled and the lowest empty state are means over any states that are degenerate with them. Those within 0.3 eV can differ, since a flatter band nearby can outweigh that state.", "These states are calculated without spin–orbit coupling, which would split In 5p.", "The remaining notes are on the crystal's structure and ground state.", "r²SCAN puts Cu's and Ag's filled d levels too high, so such a compound's gap is typically 0.6 to 1.1 eV too narrow, and can close."], "caution": "Some of these results are doubtful; see the notes after them.", "values": {"filled_shells": {"Cu 3d": {"electrons_per_atom": 9.8, "centre_eV": -1.21, "lower_mark_eV": -3.2, "upper_mark_eV": -0.4}, "Zn 3d": {"electrons_per_atom": 10.0, "centre_eV": -7.01, "lower_mark_eV": -7.3, "upper_mark_eV": -6.0}, "In 5s": {"electrons_per_atom": 1.0, "centre_eV": -7.39, "lower_mark_eV": -14.0, "upper_mark_eV": -4.1}, "In 5p": {"electrons_per_atom": 1.6, "centre_eV": null, "lower_mark_eV": null, "upper_mark_eV": -2.3}, "S 3p": {"electrons_per_atom": 5.0, "centre_eV": -3.61, "lower_mark_eV": -6.4, "upper_mark_eV": -1.5}}, "shares_within_0.3_eV_of_the_valence_band_top_percent": {"Cu 3d": 54, "S 3p": 40, "Zn 3d": 2, "the rest": 4}, "shares_within_0.3_eV_of_the_conduction_band_bottom_percent": {"In 5s": 24, "S 3p": 18, "Cu 3d": 1, "the rest": 56}, "shares_of_the_highest_filled_state_percent": {"S 3p": 48, "Cu 3d": 46, "Zn 3d": 2, "the rest": 3}, "shares_of_the_lowest_empty_state_percent": {"In 5s": 24, "S 3p": 11, "the rest": 65}}, "structure": {"cell": {"a": 6.321, "b": 6.658, "c": 10.172, "alpha": 109.11, "beta": 90.02, "gamma": 89.98}, "sites": [["Cu", "1a", 0, 0, 0], ["Cu", "1a", 0.4994, 0.8711, 0.3974], ["Zn", "1a", 0.0033, 0.2025, 0.4015], ["Zn", "1a", 0.4972, 0.2647, 0.2067], ["Zn", "1a", 0.496, 0.4627, 0.5892], ["Zn", "1a", 0.4987, 0.6694, 0.0017], ["Zn", "1a", 0.9902, 0.4019, 0.7943], ["Zn", "1a", 0.9972, 0.7993, 0.598], ["In", "1a", 0.4989, 0.0613, 0.7993], ["In", "1a", 0.9978, 0.5982, 0.1997], ["S", "1a", 0.3627, 0.9985, 0.0099], ["S", "1a", 0.3656, 0.4141, 0.797], ["S", "1a", 0.3674, 0.7904, 0.5868], ["S", "1a", 0.3694, 0.1954, 0.3999], ["S", "1a", 0.3906, 0.5999, 0.2007], ["S", "1a", 0.8625, 0.8798, 0.4076], ["S", "1a", 0.8675, 0.2476, 0.1985], ["S", "1a", 0.8677, 0.6711, 0.9895], ["S", "1a", 0.8672, 0.4696, 0.5974], ["S", "1a", 0.8913, 0.0675, 0.8014]], "relaxed_in": "r²SCAN", "starting_structure": "a calculated one from the Materials Project"}, "ground_state": {"method": "r²SCAN", "program": "our DFT code", "energy_above_hull_meV_per_atom": 11, "magnetic_order": "none"}, "notes_on_the_results": {"notes": ["Part of In 5p lies far down, among the s bands, which pull its lower mark down to −13.7 eV, and can pull its centre too, which comes out at −6.95 eV, so neither is given as a value.", "The rest of the states lies in shells that aren't named, such as most elements' outer s, or in no orbital, as between the atoms. At the conduction-band bottom it is so large that the named shells are a poor description. Most metals' empty p shells aren't projected on, so their neighbours' counts and shares take in part of that weight."]}, "run_times": {"this_property": ["Our DFT code, r²SCAN single point with density of states (20 atoms, 48 k-points, 486-point k-mesh for the density of states): 91 s on 16 vCPUs (AMD EPYC)."]}}